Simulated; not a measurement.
{"formula": "NaAlH3BP2O10", "space_group": "C2/c", "property": "refractive index and optical absorption", "method": {"name": "r²SCAN by independent particles, moved to HSE06's gap, without excitons, local fields, phonons or spin–orbit coupling", "program": "dft", "known_error": "In our tests on 54 crystals with direct gaps over 1.2 eV, it missed the refractive index measured below the gap by 3% on average, while Abbe numbers were about a quarter too high, and absorption near the edge was often only half the measured."}, "notes": ["The onsets share the error of HSE06's gap. In our tests on 19 crystals other than halides to which it gave over 6 eV, HSE06 missed the measured gap, mostly an edge of absorption, by 0.65 eV on average, and was usually too narrow.", "The remaining notes are on the crystal's structure and ground state.", "The gap in r²SCAN is typically 20 to 30% too narrow, by our tests."], "structure": {"cell": {"a": 10.422, "b": 7.968, "c": 9.006, "beta": 117.13}, "sites": [["Na", "4e", 0, 0.1337, 0.25], ["Al", "4c", 0.25, 0.25, 0], ["H", "4d", 0.25, 0.25, 0.5], ["H", "8f", -0.0029, 0.3177, 0.9327], ["B", "4e", 0, 0.5312, 0.25], ["P", "8f", 0.2248, 0.0663, 0.6807], ["O", "8f", 0.0678, 0.3656, 0.9022], ["O", "8f", 0.1078, 0.42, 0.2424], ["O", "8f", 0.1624, 0.202, 0.543], ["O", "8f", 0.1771, 0.1092, 0.109], ["O", "8f", 0.1781, 0.098, 0.815]], "relaxed_in": "r²SCAN", "starting_structure": "a measured one from the Crystallography Open Database"}, "values": {"refractive_index_at_long_wavelengths": 1.58, "electronic_permittivity": 2.5, "refractive_index_at_589_nm": 1.59, "refractive_index_at_589_nm_by_polarisation": {"at 47° from c": 1.57, "along b": 1.58, "at 20° from a": 1.62}, "birefringence_at_long_wavelengths": 0.05, "birefringence_at_589_nm": 0.051, "abbe_number": 97, "onset_of_direct_absorption_at_1_per_μm_eV": 8.72, "onset_above_band_gap_eV": 0.7, "onset_of_direct_absorption_at_10_per_μm_eV": 9.6, "direct_absorption_at_589_nm_per_μm": 0, "efficiency_of_an_ideal_solar_cell_0.5_μm_thick_by_direct_absorption_percent": 0.0}, "ground_state": {"method": "r²SCAN", "program": "dft", "energy_above_hull_meV_per_atom": 0, "magnetic_order": "none"}, "notes_on_the_results": {"notes": ["Every transition is moved up by 1.21 eV, which makes the least direct gap 8.01 eV, as in HSE06. That is also its band gap.", "The transition across r²SCAN's least direct gap, at Γ, is forbidden or nearly so: its Kane energy 2|p|²/m is under 0.01 eV. The first transition at that point whose mean Kane energy is 1 eV or more lies 1.14 eV higher.", "Direct absorption that is under 1 per μm, but can still matter in a thick piece, begins at the least direct gap of 8.01 eV.", "Some polarisation reaches 1 per μm at 8.46 eV, and at 8.99 eV all of them do, a spread of 0.53 eV. The first polarisation lies at 7° from c and the last nearly perpendicular to the bc plane, 88° apart.", "Up to 15 eV, the mean ε₂, smoothed, has a peak of 3.2 at 12.5 eV."]}, "run_times": {"this_property": ["HSE06 single point with band energies (36 atoms, 16 k-points, bands at 3 k-points): 26 s on 16 vCPUs (AMD EPYC).", "r²SCAN single point with independent-particle optics, 2 runs (36 atoms, 63 k-points): 18 s (1 k-point for the optics, 66 empty bands) and 4.6 min (94 empty bands) on 16 vCPUs (AMD EPYC).", "Together these used 86 vCPU-minutes."]}}